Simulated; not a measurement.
{"material": "amorphous SiO₂/largely crystalline HfO₂ with an oxide layer of 75% Pa and 25% In", "family": "dipole layers between amorphous silica and largely crystalline hafnia", "design": {"dopant": "In", "codopant": "Pa", "share": 75}, "added_cations_1e14_per_cm2": {"In": 1.81, "Pa": 5.44}, "method": "Learned potentials made this structure. NEP89 quenched the two films, and PET-MAD relaxed them, and then, with every mass set to 25 u, melted the middle of the stack at 5000 K, held it at 3200 K for 4.5 ps, cooled it to 1400 K in 9 ps and then to 100 K, and relaxed it. r²SCAN at 500 eV (PAW, Γ point, dipole correction) then relaxed it for up to 12 steps, towards 0.12 eV/Å. Atoms tagged 0 stayed where the potentials put them, and those tagged 2 moved as one body. The undoped stacks' and crystalline oxides' values were calculated beforehand in the DFT code, with the same PAW files. A threshold shift is the vacuum step of a blank, which is the same stack with a layer of HfO₂, less this stack's.", "check_against_measurements": "This method missed its check: for six elements, differences between mean shifts were 0.32 V off, where 0.25 was allowed and predicting no change gives 0.44. That supports a large change's direction, and not its size. The other quantities are unchecked. No measured shift was compared for In. No measured shift was compared for Pa.", "limits": "There is no silicon channel, gate metal or fixed charge, and the layer was put at the interface by hand. The potentials have no explicit long-range electrostatics. PET-MAD's energies favour large dipoles more than r²SCAN's do, so it probably exaggerates differences between layers. The slab's free faces can set its gap. The melt's height is fixed by an assumed volume for each oxide, which the added thickness mostly repeats.", "note": "This is one small glass. Its step scatters from glass to glass by 0.6 to 1.2 V, depending on the layer, so only the mean of many is a prediction. A state's shares are as the DFT code divides it among the atoms, and another division would give other shares.", "zero_of_the_shifts": "The blank only adds HfO₂ to HfO₂, which should shift nothing, yet its vacuum step lies 0.26 ± 0.05 V from that of the stack with no layer, for an unknown cause. So the zero of these shifts is unsure by about that much, and those from the blank were mostly more negative than the measured ones. This layer's mean shift is negative from the blank and positive from the stack with no layer, so the calculation doesn't show which way it moves a threshold.", "threshold_shift_of_all_cells_V": {"mean": -0.176, "standard_error": 0.06, "cells": 127, "mean_from_the_stack_with_no_layer": 0.085}, "r2SCAN": {"vacuum_step_hafnia_less_silica_eV": -1.125, "slab_gap_eV": 2.798, "highest_filled_state_shares": {"Si": 0.0, "O": 0.94, "Hf": 0.0, "In": 0.05, "Pa": 0.01}, "lowest_empty_state_shares": {"Si": 0.0, "O": 0.1, "Hf": 0.0, "In": 0.01, "Pa": 0.88}, "threshold_shift_V": -0.896, "largest_force_left_eV_per_angstrom": 0.099, "dopants": {"In": {"effective_coordination_number": 4.26, "oxygen_bond_angstrom": 2.117, "share_of_its_oxygens_on_Si": 0.12, "share_of_its_oxygens_on_Hf": 0.62}, "Pa": {"effective_coordination_number": 5.62, "oxygen_bond_angstrom": 2.185, "share_of_its_oxygens_on_Si": 0.11, "share_of_its_oxygens_on_Hf": 0.74}}, "Si_O_Si_bridges": 45, "oxygens_on_one_Si": 6, "O_O_bonds": 0}, "structure_from_the_learned_potentials": {"cell_angstrom": [10.5, 10.5, 29.0], "elements": "Si O O Si O O Si O O O O O O O O O O O Si Si O Si O O O O Si Si O O Si O O Si Si O Si O Si Si O O O O Si Si O O O O O O O Si Si O O O Si Si Si O O Si O O O Si O O O Si O Hf Hf O Hf O O O Hf O O Hf O O O O O O Hf Hf Hf O O O O Hf O Hf Hf O O Hf Hf O O Hf O Hf Hf O Hf O Hf O Hf O O O O O Hf O O Hf O O O Hf O O O O O O O O O O O Hf O Hf O O O O In O O O Pa O O Pa O Pa In O O Pa Pa O O O O O Pa O", "tags": "11011001011100100110111101100100010001010000011110010010001101101000101011122212211221222112121122221112122112222112111122112212112121122122111211111111111111111111111111", "positions_angstrom": [[4.01, 9.844, 11.223], [3.592, 6.797, 9.441], [6.627, 9.704, 5.153], [9.274, 2.038, 11.741], [6.949, 0.27, 15.031], [6.718, 4.893, 7.347], [4.509, 2.993, 8.06], [5.893, 2.904, 8.896], [7.6, 8.615, 7.445], [0.054, 1.011, 12.04], [5.328, 5.926, 11.231], [7.051, 9.778, 9.991], [5.556, 5.339, 5.01], [1.045, 4.351, 5.671], [4.044, 9.805, 9.608], [8.348, 3.036, 8.01], [1.243, 9.675, 5.284], [7.404, 4.744, 9.951], [1.153, 6.062, 10.987], [0.204, 8.68, 6.06], [4.113, 8.279, 11.628], [6.907, 10.397, 11.496], [2.622, 0.042, 11.707], [0.931, 7.332, 9.97], [4.457, 6.346, 7.129], [7.876, 1.205, 11.554], [3.966, 6.773, 11.022], [7.862, 9.688, 6.23], [9.864, 2.401, 5.973], [1.053, 4.659, 10.15], [4.021, 10.445, 8.17], [7.293, 3.114, 5.562], [2.915, 6.08, 5.037], [0.694, 3.162, 9.645], [3.371, 5.82, 8.192], [4.822, 3.277, 6.481], [7.117, 3.914, 8.591], [7.815, 6.426, 12.011], [1.555, 5.878, 5.926], [6.885, 6.093, 10.744], [3.652, 4.265, 8.61], [3.831, 10.454, 5.049], [1.917, 5.953, 7.507], [3.85, 1.557, 8.259], [6.113, 4.17, 6.008], [1.271, 0.61, 11.001], [6.83, 7.23, 9.576], [9.078, 3.068, 12.99], [5.306, 0.208, 11.711], [1.891, 1.73, 5.902], [5.171, 9.845, 7.188], [1.673, 1.994, 10.236], [8.015, 0.734, 6.719], [0.844, 2.901, 6.407], [6.765, 9.315, 14.354], [9.223, 9.119, 5.552], [2.683, 10.059, 7.334], [0.941, 3.118, 8.02], [0.211, 8.624, 9.275], [7.633, 8.536, 9.094], [2.395, 0.167, 5.847], [2.65, 6.083, 11.676], [7.71, 8.134, 14.97], [8.362, 2.306, 6.539], [0.741, 9.98, 9.98], [4.749, 7.971, 5.13], [0.517, 7.113, 5.669], [4.431, 6.442, 5.515], [9.155, 8.387, 9.608], [0.293, 8.938, 7.668], [9.744, 2.778, 10.341], [5.069, 9.499, 5.589], [2.209, 5.679, 18.178], [1.374, 6.884, 16.644], [9.024, 0.21, 18.588], [3.732, 9.027, 22.171], [4.849, 7.279, 22.459], [6.214, 0.276, 23.932], [2.356, 7.238, 20.231], [3.73, 5.532, 22.171], [4.847, 0.278, 22.457], [10.295, 7.239, 20.405], [1.116, 1.977, 14.553], [7.513, 9.021, 23.56], [3.732, 2.03, 22.169], [10.217, 5.986, 18.062], [8.982, 5.525, 22.171], [6.258, 2.022, 21.973], [8.657, 0.272, 23.982], [7.664, 5.453, 17.538], [3.813, 9.101, 15.794], [2.264, 9.026, 23.564], [0.948, 5.712, 19.8], [3.408, 3.78, 23.983], [4.544, 0.39, 16.523], [0.067, 3.841, 16.341], [8.657, 3.77, 23.981], [4.846, 3.78, 22.457], [8.662, 7.274, 23.988], [7.509, 2.021, 23.558], [6.352, 1.578, 16.428], [7.702, 1.703, 18.01], [1.985, 8.361, 18.006], [2.261, 2.028, 23.559], [3.654, 7.156, 18.643], [0.965, 3.778, 23.933], [8.983, 9.021, 22.171], [1.065, 8.884, 19.825], [2.752, 3.899, 15.16], [10.101, 7.273, 22.463], [10.097, 3.773, 22.458], [1.012, 9.017, 21.98], [7.512, 5.522, 23.56], [10.276, 0.222, 20.311], [6.221, 9.106, 19.661], [3.413, 7.28, 23.99], [1.09, 1.928, 19.868], [4.611, 8.992, 18.284], [2.945, 0.097, 14.513], [5.945, 5.283, 14.431], [6.26, 9.02, 21.976], [6.22, 7.274, 23.933], [3.126, 1.818, 15.503], [5.264, 3.746, 20.355], [6.215, 3.776, 23.931], [2.261, 5.528, 23.563], [5.02, 0.327, 20.245], [1.008, 2.022, 21.975], [2.131, 0.896, 16.959], [3.668, 0.74, 18.529], [6.259, 5.523, 21.975], [9.15, 5.344, 14.488], [1.01, 5.522, 21.977], [0.189, 3.839, 20.218], [10.203, 1.95, 18.39], [3.407, 0.279, 23.982], [8.981, 2.021, 22.167], [5.23, 8.813, 14.514], [0.97, 7.273, 23.938], [0.966, 0.278, 23.933], [7.487, 7.343, 19.48], [6.489, 1.978, 19.84], [5.066, 7.281, 20.257], [10.097, 0.272, 22.458], [4.981, 2.806, 15.657], [0.154, 6.043, 12.247], [2.231, 0.05, 19.797], [3.594, 7.011, 16.375], [7.514, 4.096, 14.14], [7.561, 0.196, 20.059], [10.199, 9.031, 13.519], [7.787, 3.678, 19.618], [9.245, 7.226, 13.567], [1.212, 6.0, 14.826], [7.384, 9.358, 17.896], [0.622, 10.311, 15.146], [2.766, 2.446, 19.082], [0.714, 4.111, 14.363], [4.536, 5.019, 15.873], [5.004, 5.602, 18.062], [5.3, 1.99, 18.264], [6.396, 5.419, 19.648], [9.023, 3.701, 17.699], [9.957, 8.905, 18.49], [7.776, 3.056, 15.931], [10.032, 7.656, 16.009], [9.681, 0.114, 16.44], [1.855, 8.591, 15.425], [8.574, 7.505, 17.513], [7.258, 9.4, 12.751]]}, "structure_after_r2SCAN": {"cell_angstrom": [10.5, 10.5, 29.0], "elements": "Si O O Si O O Si O O O O O O O O O O O Si Si O Si O O O O Si Si O O Si O O Si Si O Si O Si Si O O O O Si Si O O O O O O O Si Si O O O Si Si Si O O Si O O O Si O O O Si O Hf Hf O Hf O O O Hf O O Hf O O O O O O Hf Hf Hf O O O O Hf O Hf Hf O O Hf Hf O O Hf O Hf Hf O Hf O Hf O Hf O O O O O Hf O O Hf O O O Hf O O O O O O O O O O O Hf O Hf O O O O In O O O Pa O O Pa O Pa In O O Pa Pa O O O O O Pa O", "tags": "11011001011100100110111101100100010001010000011110010010001101101000101011122212211221222112121122221112122112222112111122112212112121122122111211111111111111111111111111", "positions_angstrom": [[4.031, 9.846, 11.201], [3.591, 6.809, 9.433], [6.627, 9.704, 5.153], [9.285, 2.057, 11.633], [7.092, 0.271, 14.701], [6.718, 4.893, 7.347], [4.509, 2.993, 8.06], [5.891, 2.909, 8.898], [7.6, 8.615, 7.445], [0.029, 1.0, 11.942], [5.332, 5.921, 11.197], [7.05, 9.869, 9.848], [5.556, 5.339, 5.01], [1.045, 4.351, 5.671], [4.065, 9.78, 9.59], [8.348, 3.036, 8.01], [1.243, 9.675, 5.284], [7.414, 4.753, 9.934], [1.207, 6.059, 10.886], [0.204, 8.68, 6.06], [4.131, 8.286, 11.622], [6.933, 10.435, 11.368], [2.62, 0.034, 11.623], [0.955, 7.37, 9.941], [4.457, 6.346, 7.129], [7.869, 1.269, 11.452], [3.987, 6.789, 11.007], [7.862, 9.688, 6.23], [9.864, 2.401, 5.973], [1.167, 4.682, 10.031], [4.021, 10.445, 8.17], [7.293, 3.114, 5.562], [2.915, 6.08, 5.037], [0.743, 3.184, 9.616], [3.371, 5.82, 8.192], [4.822, 3.277, 6.481], [7.117, 3.914, 8.591], [7.844, 6.351, 11.998], [1.555, 5.878, 5.926], [6.894, 6.093, 10.733], [3.652, 4.265, 8.61], [3.831, 10.454, 5.049], [1.917, 5.953, 7.507], [3.85, 1.557, 8.259], [6.113, 4.17, 6.008], [1.283, 0.629, 10.938], [6.847, 7.273, 9.612], [9.158, 3.121, 12.851], [5.338, 0.215, 11.658], [1.891, 1.73, 5.902], [5.171, 9.845, 7.188], [1.719, 2.044, 10.259], [8.015, 0.734, 6.719], [0.844, 2.901, 6.407], [6.904, 9.285, 14.113], [9.223, 9.119, 5.552], [2.683, 10.059, 7.334], [0.941, 3.118, 8.02], [0.212, 8.653, 9.261], [7.642, 8.56, 9.079], [2.395, 0.167, 5.847], [2.66, 6.102, 11.652], [7.859, 8.133, 14.773], [8.362, 2.306, 6.539], [0.752, 10.031, 9.895], [4.749, 7.971, 5.13], [0.517, 7.113, 5.669], [4.431, 6.442, 5.515], [9.161, 8.425, 9.619], [0.293, 8.938, 7.668], [9.783, 2.816, 10.264], [5.069, 9.499, 5.589], [2.342, 5.641, 17.731], [1.516, 6.875, 16.222], [9.19, 0.174, 18.099], [3.88, 8.966, 21.697], [4.998, 7.218, 21.986], [6.363, 0.215, 23.458], [2.491, 7.19, 19.792], [3.879, 5.472, 21.698], [4.996, 0.217, 21.984], [10.43, 7.189, 19.927], [1.368, 1.952, 14.13], [7.661, 8.961, 23.087], [3.88, 1.969, 21.696], [10.351, 5.958, 17.558], [9.131, 5.464, 21.698], [6.407, 1.961, 21.5], [8.806, 0.211, 23.509], [7.817, 5.423, 17.272], [3.943, 9.103, 15.506], [2.413, 8.965, 23.091], [1.078, 5.674, 19.334], [3.556, 3.719, 23.51], [4.703, 0.434, 16.146], [0.211, 3.706, 15.916], [8.805, 3.71, 23.508], [4.995, 3.72, 21.984], [8.81, 7.213, 23.515], [7.658, 1.96, 23.084], [6.495, 1.628, 16.031], [7.897, 1.709, 17.585], [2.126, 8.335, 17.585], [2.41, 1.967, 23.086], [3.79, 7.114, 18.222], [1.114, 3.718, 23.46], [9.132, 8.961, 21.697], [1.195, 8.853, 19.37], [2.857, 3.894, 14.85], [10.25, 7.213, 21.989], [10.246, 3.712, 21.985], [1.161, 8.956, 21.507], [7.661, 5.462, 23.087], [10.432, 0.165, 19.83], [6.395, 9.069, 19.201], [3.562, 7.22, 23.517], [1.246, 1.87, 19.397], [4.748, 8.945, 17.794], [3.164, 0.068, 14.137], [6.006, 5.405, 14.153], [6.409, 8.959, 21.503], [6.368, 7.213, 23.46], [3.292, 1.794, 15.113], [5.429, 3.704, 19.898], [6.364, 3.716, 23.458], [2.41, 5.468, 23.09], [5.171, 0.272, 19.78], [1.157, 1.961, 21.502], [2.258, 0.687, 16.49], [3.846, 0.711, 18.125], [6.408, 5.463, 21.502], [9.236, 5.421, 14.386], [1.158, 5.461, 21.504], [0.328, 3.792, 19.706], [10.365, 1.903, 17.941], [3.556, 0.219, 23.508], [9.13, 1.96, 21.694], [5.392, 8.762, 14.287], [1.119, 7.212, 23.465], [1.115, 0.217, 23.459], [7.623, 7.34, 19.013], [6.683, 1.95, 19.411], [5.218, 7.222, 19.794], [10.246, 0.212, 21.985], [5.117, 2.812, 15.199], [0.142, 5.891, 12.066], [2.387, 0.018, 19.361], [3.708, 6.98, 15.988], [7.581, 4.258, 13.83], [7.719, 0.147, 19.602], [10.391, 8.983, 13.144], [7.942, 3.647, 19.215], [9.434, 7.219, 13.392], [1.304, 5.964, 14.429], [7.542, 9.332, 17.442], [0.822, 10.272, 14.747], [2.89, 2.408, 18.539], [0.863, 4.053, 14.003], [4.604, 5.006, 15.534], [5.105, 5.541, 17.666], [5.478, 1.984, 17.855], [6.539, 5.384, 19.211], [9.178, 3.658, 17.312], [10.073, 8.843, 18.038], [7.864, 3.144, 15.591], [10.218, 7.754, 15.591], [9.834, 0.114, 16.002], [2.034, 8.567, 15.006], [8.692, 7.486, 17.059], [7.376, 9.35, 12.512]]}, "run_times": ["melt and quench of 2 cells with the learned potential PET-MAD, 64 runs (170 atoms): 4,447 to 6,312 s each on 4 vCPUs (AMD EPYC).", "r²SCAN relaxation, 128 runs (170 atoms): 335 to 3,341 s each on 16 vCPUs (AMD EPYC, Intel Xeon).", "HSE06 single point, 4 runs (170 atoms): 583 to 734 s each on 16 vCPUs (AMD EPYC)."]}